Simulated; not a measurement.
{"series": "Core levels after adsorption of the fluorocarbons on bare β-Si₃N₄(0001)", "what_changes": "the carbon frame", "about": "These values are gathered from the members' own records, and the series may have further members that aren't given here. A pair of members is compared in the methods that have both. The methods disagree on it if two put it in opposite orders, each by more than any stated margin, and it's otherwise too close to tell if one is within that margin. Signs are counted likewise. A percentage is null where the mean size is within the margin. Agreement between methods doesn't show that they're right.", "quantities": [{"quantity": "F 1s binding energy from the clean face's vacuum level, in eV", "methods_and_checks": ["Plane-wave PAW DFT in VASP 6.6.1, as the difference of total energies with and without a core hole, corrected on a surface for the hole's periodic images. Each functional takes the same structure, which r²SCAN+rVV10 in our DFT code relaxed, mostly from a learned potential's proposal. Each element's binding energies are tied to one measured line, so the functionals' agreement on their size shows little, and it's their changes between members that test them. The runs have a frozen core, and on our test molecules r²SCAN's 2p shifts of Al, Si, P and S were on average 6 to 7% larger than all-electron PySCF's, by up to 0.6 eV, and some metals' were off by as large a share or more. A small shift whose initial- and final-state parts nearly cancel can be off by a larger one. A member with unlike atoms of an element gives the sort that its note names. Unless the quantity names an element, that atom can be of another element from one member to the next, as the one that binds comes first. Outside metals each face has its own zero, its vacuum level, so a change of binding energy between faces includes that of their potentials, and spectra wouldn't show it as it stands. Members can differ in their site and coverage, and their own records have the known errors."], "members": [{"member": "CF4", "note": "1s of F in CF4, bonded to C, and to Si of the surface; its sort is unchecked against measurements", "r²SCAN": 695.1, "HSE06": 695.08, "PBEsol": 694.96}, {"member": "C4F6", "note": "1s of F in C4F6, bonded to C, and to Si of the surface; its own record has a doubt; its sort is unchecked against measurements. Its energy was slow to settle, probably as electrons drifted into a level that the hole pulls down, so every functional's value may include some or all of that transfer.", "r²SCAN": 695.32, "HSE06": 695.44, "PBEsol": 695.26}, {"member": "C4F8", "note": "1s of F in C4F8, bonded to C, and to Si of the surface; its sort is unchecked against measurements", "r²SCAN": 694.83, "HSE06": 694.86, "PBEsol": 694.7}], "agreement": {"margin": 0.1, "all methods": {"on_each_member's_sign": {"agree": 3, "disagree": 0}, "on_each_pair's_order": {"agree": 3, "disagree": 0}}, "HSE06 against r²SCAN": {"on_each_member's_sign": {"agree": 3, "disagree": 0}, "on_each_pair's_order": {"agree": 3, "disagree": 0}, "mean_difference": 0.0433, "mean_absolute_difference_as_percent_of_the_mean_size": 0.0, "mean_absolute_difference_in_changes_between_members_as_percent_of_their_mean_size": 28.6}, "PBEsol against r²SCAN": {"on_each_member's_sign": {"agree": 3, "disagree": 0}, "on_each_pair's_order": {"agree": 3, "disagree": 0}, "mean_difference": -0.11, "mean_absolute_difference_as_percent_of_the_mean_size": 0.0, "mean_absolute_difference_in_changes_between_members_as_percent_of_their_mean_size": 16.3}}}, {"quantity": "shift of the named atom's line from the free molecule's, in eV", "methods_and_checks": ["Plane-wave PAW DFT in VASP 6.6.1, as the difference of total energies with and without a core hole, corrected on a surface for the hole's periodic images. Each functional takes the same structure, which r²SCAN+rVV10 in our DFT code relaxed, mostly from a learned potential's proposal. Each element's binding energies are tied to one measured line, so the functionals' agreement on their size shows little, and it's their changes between members that test them. The runs have a frozen core, and on our test molecules r²SCAN's 2p shifts of Al, Si, P and S were on average 6 to 7% larger than all-electron PySCF's, by up to 0.6 eV, and some metals' were off by as large a share or more. A small shift whose initial- and final-state parts nearly cancel can be off by a larger one. A member with unlike atoms of an element gives the sort that its note names. Unless the quantity names an element, that atom can be of another element from one member to the next, as the one that binds comes first. Outside metals each face has its own zero, its vacuum level, so a change of binding energy between faces includes that of their potentials, and spectra wouldn't show it as it stands. Members can differ in their site and coverage, and their own records have the known errors."], "members": [{"member": "CF4", "note": "1s of F in CF4, bonded to C, and to Si of the surface; counted from free CF4's F bonded to C; its sort is unchecked against measurements", "r²SCAN": -0.29, "HSE06": -0.34, "PBEsol": -0.37}, {"member": "C4F6", "note": "1s of F in C4F6, bonded to C, and to Si of the surface; counted from free C4F6's F bonded to C (the one at 693.71 eV in r²SCAN, 1.35 Å from its heavy neighbour); its own record has a doubt; its sort is unchecked against measurements. Its energy was slow to settle, probably as electrons drifted into a level that the hole pulls down, so every functional's value may include some or all of that transfer.", "r²SCAN": 1.61, "HSE06": 1.68, "PBEsol": 1.56}, {"member": "C4F8", "note": "1s of F in C4F8, bonded to C, and to Si of the surface; counted from free C4F8's F bonded to C; its sort is unchecked against measurements", "r²SCAN": 0.11, "HSE06": 0.09, "PBEsol": 0.01}], "agreement": {"margin": 0.1, "all methods": {"on_each_member's_sign": {"agree": 2, "disagree": 0, "too_close_to_tell": 1}, "on_each_pair's_order": {"agree": 3, "disagree": 0}}, "HSE06 against r²SCAN": {"on_each_member's_sign": {"agree": 2, "disagree": 0, "too_close_to_tell": 1}, "on_each_pair's_order": {"agree": 3, "disagree": 0}, "mean_difference": 0.0, "mean_absolute_difference_as_percent_of_the_mean_size": 7.0, "mean_absolute_difference_in_changes_between_members_as_percent_of_their_mean_size": 6.3}, "PBEsol against r²SCAN": {"on_each_member's_sign": {"agree": 2, "disagree": 0, "too_close_to_tell": 1}, "on_each_pair's_order": {"agree": 3, "disagree": 0}, "mean_difference": -0.0767, "mean_absolute_difference_as_percent_of_the_mean_size": 11.4, "mean_absolute_difference_in_changes_between_members_as_percent_of_their_mean_size": 2.6}}}, {"quantity": "C 1s binding energy from the clean face's vacuum level, in eV", "methods_and_checks": ["Plane-wave PAW DFT in VASP 6.6.1, as the difference of total energies with and without a core hole, corrected on a surface for the hole's periodic images. Each functional takes the same structure, which r²SCAN+rVV10 in our DFT code relaxed, mostly from a learned potential's proposal. Each element's binding energies are tied to one measured line, so the functionals' agreement on their size shows little, and it's their changes between members that test them. The runs have a frozen core, and on our test molecules r²SCAN's 2p shifts of Al, Si, P and S were on average 6 to 7% larger than all-electron PySCF's, by up to 0.6 eV, and some metals' were off by as large a share or more. A small shift whose initial- and final-state parts nearly cancel can be off by a larger one. A member with unlike atoms of an element gives the sort that its note names. Unless the quantity names an element, that atom can be of another element from one member to the next, as the one that binds comes first. Outside metals each face has its own zero, its vacuum level, so a change of binding energy between faces includes that of their potentials, and spectra wouldn't show it as it stands. Members can differ in their site and coverage, and their own records have the known errors."], "members": [{"member": "CF4", "note": "1s of C in CF4, bonded to 4 F; its own record has a doubt; its sort is unchecked against measurements. Its energy was slow to settle, probably as electrons drifted into a level that the hole pulls down, so every functional's value may include some or all of that transfer.", "HSE06": 301.78, "PBEsol": 300.76}, {"member": "C4F6", "note": "1s of C in C4F6, bonded to F and 2 C, and to N of the surface; its sort is unchecked against measurements", "r²SCAN": 294.85, "HSE06": 295.07, "PBEsol": 294.76}, {"member": "C4F8", "note": "1s of C in C4F8, bonded to 2 F and 2 C; the mean of 3 at 296.88 and 1 at 296.57 in r²SCAN; its own record has a doubt; its sort is unchecked against measurements. At least one line's energy was slow to settle, probably as electrons drifted into a level that the hole pulls down, so every functional's value may include some or all of that transfer.", "HSE06": 297.14, "PBEsol": 296.6}]}, {"quantity": "shift from the substrate's own line, of a surface atom that the species has changed, in eV", "methods_and_checks": ["Plane-wave PAW DFT in VASP 6.6.1, as the difference of total energies with and without a core hole, corrected on a surface for the hole's periodic images. Each functional takes the same structure, which r²SCAN+rVV10 in our DFT code relaxed, mostly from a learned potential's proposal. Each element's binding energies are tied to one measured line, so the functionals' agreement on their size shows little, and it's their changes between members that test them. The runs have a frozen core, and on our test molecules r²SCAN's 2p shifts of Al, Si, P and S were on average 6 to 7% larger than all-electron PySCF's, by up to 0.6 eV, and some metals' were off by as large a share or more. A small shift whose initial- and final-state parts nearly cancel can be off by a larger one. A member with unlike atoms of an element gives the sort that its note names. Unless the quantity names an element, that atom can be of another element from one member to the next, as the one that binds comes first. Outside metals each face has its own zero, its vacuum level, so a change of binding energy between faces includes that of their potentials, and spectra wouldn't show it as it stands. Members can differ in their site and coverage, and their own records have the known errors."], "members": [{"member": "CF4", "note": "2p3/2 of surface Si bonded to 3 N, and to F of the species; its sort is unchecked against measurements", "r²SCAN": 0.8, "HSE06": 0.88, "PBEsol": 0.75}, {"member": "C4F6", "note": "2p3/2 of surface Si bonded to 3 N, and to F of the species; its sort is unchecked against measurements", "r²SCAN": 2.1, "HSE06": 2.22, "PBEsol": 1.96}, {"member": "C4F8", "note": "2p3/2 of surface Si bonded to 3 N, and to F of the species; its sort is unchecked against measurements", "r²SCAN": 0.76, "HSE06": 0.85, "PBEsol": 0.71}], "agreement": {"margin": 0.1, "all methods": {"on_each_member's_sign": {"agree": 3, "disagree": 0}, "on_each_pair's_order": {"agree": 2, "disagree": 0, "too_close_to_tell": 1}}, "HSE06 against r²SCAN": {"on_each_member's_sign": {"agree": 3, "disagree": 0}, "on_each_pair's_order": {"agree": 2, "disagree": 0, "too_close_to_tell": 1}, "mean_difference": 0.0967, "mean_absolute_difference_as_percent_of_the_mean_size": 7.9, "mean_absolute_difference_in_changes_between_members_as_percent_of_their_mean_size": 3.0}, "PBEsol against r²SCAN": {"on_each_member's_sign": {"agree": 3, "disagree": 0}, "on_each_pair's_order": {"agree": 2, "disagree": 0, "too_close_to_tell": 1}, "mean_difference": -0.08, "mean_absolute_difference_as_percent_of_the_mean_size": 6.6, "mean_absolute_difference_in_changes_between_members_as_percent_of_their_mean_size": 6.7}}}]}